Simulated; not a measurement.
{"formula": "Hf2ZrPt9", "space_group": "P4/mmm", "property": "relaxed structure and formation energy", "method": {"name": "r²SCAN", "program": "our DFT code", "known_error": "On alloys and other crystals with few anions or none in our tests, it missed measured formation enthalpies by 0.05 eV per atom and volumes by 1.5% on average. Its competing phases and elements may have used any of our builds. Put on one zero, their energies agreed within 0.13 meV per atom in nine of ten, but about one magnetic run in fifty ended in another state."}, "notes": ["A learned potential took the relaxation's first steps, and DFT finished it. No distortion of lower symmetry was looked for, except any that an order of spins or orbitals brings, so the crystal may be unstable against one.", "The values with spin–orbit coupling rest on a further run, with no atom moved. All the others leave it out. In our tests on six compounds, our DFT code and VASP differed by 0.01 eV per atom on average in the coupling's effect on the formation energy.", "The hull is built from a list of measured and predicted phases of these elements, in the same method. Most of those were relaxed by a learned potential and then loosely by DFT, which in a few left the potential's cell as it was.", "In our tests the cohesive energies of 22 transition metals missed by 0.4 eV per atom on average, and a compound carries its elements' errors in proportion.", "The states at the Fermi level are averaged over about 0.1 eV.", "A label such as Pt1 counts that element's sites, in the structure's order.", "The formation energy is relative to hcp Hf, ω-Zr (lower in r²SCAN than its usual form) and fcc Pt.", "Our list of phases has no other structure of this formula, so none was compared."], "values": {"formation_energy_eV_per_atom": -1.132, "energy_above_hull_meV_per_atom": 8, "cohesive_energy_eV_per_atom": 6.93, "band_gap_eV": 0.0, "states_at_fermi_level_per_eV_per_atom": 0.05, "unenhanced_sommerfeld_coefficient_mJ_per_K2_per_mol_of_atoms": 0.13, "density_g_per_cm3": 18.89, "volume_Å3_per_atom": 16.14, "magnetic_order": "none", "formation_energy_with_spin_orbit_eV_per_atom": -1.105, "band_gap_with_spin_orbit_eV": 0.0, "states_at_fermi_level_with_spin_orbit_per_eV_per_atom": 0.05, "dimensions_of_bonding": 3, "is_polar": false, "nearest_neighbours_Å": {"Hf–Pt": 2.83, "Pt–Pt": 2.83, "Zr–Pt": 2.84}, "neighbours": {"Hf": "12 Pt (8 at 2.83 and 4 at 2.84 Å) [cuboctahedron]", "Zr": "12 Pt at 2.84 Å [cuboctahedron]", "Pt1": "4 Zr at 2.84 Å and 8 Pt at 2.84 Å [cuboctahedron]", "Pt2": "8 Pt (4 at 2.83 and 4 at 2.84 Å) and 4 Hf at 2.83 Å [cuboctahedron]", "Pt3": "8 Pt at 2.83 Å and 4 Hf at 2.84 Å [cuboctahedron]", "Pt4": "2 Hf at 2.83 Å, 8 Pt (2 at 2.83 and 6 at 2.84 Å) and 2 Zr at 2.84 Å [cuboctahedron]"}, "lowest_mixture_of_other_formulas": [{"formula": "HfPt3", "space_group": "P6_3/mmc", "share_of_atoms": 0.667, "formation_energy_eV_per_atom": -1.15, "structure_is_from": "the Materials Project"}, {"formula": "ZrPt3", "space_group": "P6_3/mmc", "share_of_atoms": 0.333, "formation_energy_eV_per_atom": -1.119, "structure_is_from": "the Materials Project"}], "energy_above_that_mixture_meV_per_atom": 8}, "structure": {"cell": {"a": 4.012, "c": 12.035}, "sites": [["Hf", "2g", 0, 0, 0.3336], ["Zr", "1a", 0, 0, 0], ["Pt", "1c", 0.5, 0.5, 0], ["Pt", "2e", 0, 0.5, 0.5], ["Pt", "2h", 0.5, 0.5, 0.3339], ["Pt", "4i", 0, 0.5, 0.1676]], "relaxed_in": "r²SCAN", "before_relaxation": {"source": "a calculated one from the Alexandria database", "space_group": "P4/mmm", "cell": {"a": 4.039, "c": 12.117}, "sites": [["Hf", "2g", 0, 0, 0.3336], ["Zr", "1a", 0, 0, 0], ["Pt", "1c", 0.5, 0.5, 0], ["Pt", "2e", 0, 0.5, 0.5], ["Pt", "2h", 0.5, 0.5, 0.334], ["Pt", "4i", 0, 0.5, 0.168]]}}, "notes_on_the_results": {"notes": ["The relaxed crystal is itself among the listed phases, one from Alexandria.", "No lower state came from starting with parallel spins.", "Its electrons could fill whole bands, but these overlap the next by at least 1.28 eV."]}, "run_times": {"relaxation_and_ground_state": ["The learned potential PET-MAD, first guess at the structure, which DFT may not use (12 atoms): 15 s on 4 vCPUs (AMD EPYC).", "Our DFT code, r²SCAN single point, 5 runs (12 atoms): from 10 s (144 k-points, light settings) to 32 s (144 k-points, spin-polarised, light settings) on 4 vCPUs (Intel Xeon), summing to 98 s.", "Our DFT code, r²SCAN relaxation (12 atoms, 243 k-points, 3 steps): 9 s on 16 vCPUs (AMD EPYC).", "Our DFT code, r²SCAN single point with band energies (12 atoms, 256 k-points, bands at 115 k-points): 13 s on 16 vCPUs (AMD EPYC).", "Our DFT code, r²SCAN single point with density of states (12 atoms, 147 k-points, 1,176-point k-mesh for the density of states): 11 s on 16 vCPUs (AMD EPYC).", "Our DFT code, r²SCAN+SOC single point with density of states (12 atoms, 147 k-points, 1,176-point k-mesh for the density of states): 35 s on 16 vCPUs (AMD EPYC).", "Together these used 26 vCPU-minutes."]}}